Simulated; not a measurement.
{"formula": "FeB2", "space_group": "Pmmn", "property": "plasma frequency and Fermi velocity", "method": {"name": "r²SCAN", "program": "The DFT code and BoltzTraP2 26.3.1", "known_error": "In our tests on 28 metals, its plasma frequencies missed the measured ones by 13% in the median and were mostly too high, most of all in the magnets Fe and FeSn, at 1.7 and 2.6 times the measured."}, "notes": ["BoltzTraP2 interpolated the bands from 2431 irreducible k-points. The sums over the Fermi surface are at 300 K, without spin–orbit coupling. The plasma frequency is Drude's, unscreened. All electrons are taken to have one mean free path λ, which isn't calculated. Correlations that make electrons heavier are left out.", "These are the figures of the magnetic order that is given, and can change much with that order.", "The remaining notes are on the crystal's structure and ground state.", "r²SCAN puts the magnetic metals Cr, Fe and Co too low in energy beside many of their compounds, so one that has been made can seem unstable, most of all where that element is among its competing phases."], "caution": "The crystal's structure or ground state is in some doubt; see the notes after the results.", "structure": {"origin_choice": 2, "cell": {"a": 2.799, "b": 4.355, "c": 3.737}, "sites": [["Fe", "2a", 0.25, 0.25, 0.1511], ["B", "4e", 0.25, 0.0439, 0.6426]], "relaxed_in": "r²SCAN", "starting_structure": "a calculated one from the Alexandria database"}, "values": {"plasma_frequency_eV": 2.19, "rms_fermi_velocity_1e5_m_per_s": 2.81, "resistivity_times_mean_free_path_1e-16_ohm_m2": 30.9, "lowest_plasma_frequency_eV": 1.76, "highest_plasma_frequency_eV": 2.61, "resistivity_times_mean_free_path_along_best_axis_1e-16_ohm_m2": 22.1, "resistivity_times_mean_free_path_along_worst_axis_1e-16_ohm_m2": 47.0}, "ground_state": {"method": "r²SCAN", "program": "dft", "energy_above_hull_meV_per_atom": 65, "magnetic_order": "antiferromagnetic"}, "notes_on_the_results": {"notes": ["The plasma frequency is 2.61 eV along b, 2.11 along a and 1.76 along c, with a root mean square of 2.19. On their own k-mesh, these sums have 0.18 states per eV and atom at the Fermi level.", "The resistivity times λ is 22.1 × 10⁻¹⁶ Ω m² along b, 32.6 along a and 47.0 along c, with a harmonic mean of 30.9.", "The remaining notes are on the crystal's structure and ground state.", "Another structure of this formula, one from the Materials Project in space group Pnma, lies 25 meV per atom below the crystal.", "DFT often gives a metal weak moments that the real one lacks, so this one's may not be real."]}, "run_times": {"this_property": ["r²SCAN single point with band energies, 10 runs (12 atoms, 960 k-points, spin-polarised): from 12 s (bands at 320 k-points) to 30 s (bands at 810 k-points) on 16 vCPUs (AMD EPYC), summing to 3.0 min.", "BoltzTraP2, band interpolation and Boltzmann transport, 4 runs (12 atoms, 10 bands): from 6 s (378 irreducible k-points) to 35 s (2,431 irreducible k-points) on 4 vCPUs, summing to 58 s.", "Together these used 52 vCPU-minutes."]}}